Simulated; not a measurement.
{"formula": "Ca3VI8", "space_group": "R-3m", "property": "magnetocrystalline anisotropy and orbital moments", "method": {"name": "r²SCAN with spin–orbit coupling, in the projected form, by second variation", "program": "dft", "known_error": "On insulators with first-row d³ or high-spin d⁵ ions in our tests, it missed the measured anisotropy by up to 0.35 meV per magnetic atom. On eight of those in the DFT code, second variation missed by up to 0.13 meV, which was half of that crystal's measured value, and gave the wrong sign for one with a tiny anisotropy. r²SCAN has no unique form for spins that can tilt. On 60 random magnets with small cells, in the DFT code but with older PAW data and coarser k-meshes, the spin–orbit part in its multicollinear form, which we trust less, differed from the projected form's by a median of 21%, and had the other sign for 6. In the projected form, second variation came within 10% of self-consistent runs for 56 of the 58 of those that had both."}, "notes": ["These values belong to the calculated collinear order, which may well not be the real one, and another order would have others.", "Spin–orbit coupling is added to the collinear state by second variation. In r²SCAN the spin moments within atomic spheres are V ±2.71 μB. This calculation leaves out the U, so its moments and gap differ from the ground state's. Without spin–orbit coupling, and on a rough k-mesh, the gap is about 2.4 eV.", "The anisotropy is for 0 K, and includes the dipolar energy. We haven't tested the orbital moments against measurements.", "The remaining notes are on the crystal's structure and ground state.", "In our tests on five chlorides and bromides, the gap in r²SCAN with a U was up to 1.5 eV too narrow.", "r²SCAN+U+rVV10 can choose the wrong magnetic order, or give one to a crystal that really has none."], "values": {"anisotropy_constant_MJ_per_m3": 0.0091, "anisotropy_energy_meV_per_magnetic_atom": 0.026, "easy_axis": "[−0.21 0.21 1]", "hard_axis": "[−1 1 −0.11]", "direction_is_clear_of_the_known_error": false, "orbital_moments_μB": {"spins along [−0.21 0.21 1]": {"V": 0.018}, "spins along [110]": {"V": 0.019}}}, "structure": {"cell": {"a": 8.746, "c": 20.948}, "sites": [["Ca", "9d", 0.5, 0, 0.5], ["V", "3b", 0, 0, 0.5], ["I", "6c", 0, 0, 0.2523], ["I", "18h", 0.156, 0.844, 0.5818]], "relaxed_in": "r²SCAN+U+rVV10 (U = 1 eV on V)", "starting_structure": "a calculated one from the Alexandria database"}, "ground_state": {"method": "r²SCAN+U+rVV10", "program": "dft", "energy_above_hull_meV_per_atom": 18, "magnetic_order": "antiferromagnetic"}, "notes_on_the_results": {"notes": ["In the calculated order, spins are opposed in 2/3 of the V–V pairs at 8.62 Å and in 2/3 at 8.75 Å. The real crystal's pattern can be another.", "The easiest direction comes out as [−0.21 0.21 1]. Spins along [110] cost 0.0262 meV per magnetic atom more, and along [−1 1 −0.11], the hardest, 0.0359. The barrier between the first two is K = 0.0091 MJ/m³. K is less than semilocal functionals usually miss by in an insulator, so which direction is easier isn't settled.", "In meV per magnetic atom, the energy along [110] less that along [−0.21 0.21 1] is made of +0.0267 from spin–orbit coupling in second variation and −0.0005 from the dipolar fields between the atoms (without a sample's shape). Half the change in each element's spin–orbit energy is Ca −0.0001, V +0.0147, I +0.0119. That splits what two elements cause together equally between them, and would add up to the first part if second order were exact.", "Orbital moments are means over a site's atoms, projected on orthogonalised (Löwdin) atomic orbitals, in second variation, and positive where parallel to the atom's spin.", "The dipolar part is summed over the spin density of the run without spin–orbit coupling. It leaves out each atom's field on itself, taking an atom to be all the points that lie nearest to it.", "In its projected form, r²SCAN sees the spin density only along the direction that is being tested, so a tilt of the spins away from that direction has no exchange field.", "The finest k-mesh has 96 points, with a smearing of 0.05 eV. The directions are compared by their free energies at that smearing. The PAW data and the cutoff, of 429 eV, are the defaults of the DFT code.", "The remaining notes are on the crystal's structure and ground state.", "The crystal's relaxation began in space group C2/m with 12 atoms in the primitive cell, and ended within 0.03 Å of the higher symmetry of space group R-3m.", "The spins lie 8.6 Å or more apart and hardly couple, so they would be paramagnetic at all but the lowest temperatures."]}, "run_times": {"this_property": ["r²SCAN single point (24 atoms, 12 k-points, spin-polarised): 14 s on 16 vCPUs (Intel Xeon).", "NumPy and SciPy, dipolar sum over the spin density: 14 s on 16 vCPUs (Intel Xeon).", "r²SCAN single point with force-theorem magnetic anisotropy, continued from the converged state, 2 runs (24 atoms, 12 k-points, spin-polarised): 71 s and 3.5 min (96-point k-mesh for the non-self-consistent bands) on 16 vCPUs (Intel Xeon).", "Together these used 83 vCPU-minutes."]}}